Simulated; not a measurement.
{"series": "N replaced by 3 Cl, on bare HfN(100)", "what_changes": "the coverage", "about": "These values are gathered from the members' own records, and the series may have further members that aren't given here. A pair of members is compared in the methods that have both. The methods disagree on it if two put it in opposite orders, each by more than any stated margin, and it's otherwise too close to tell if one is within that margin. Signs are counted likewise. A percentage is null where the mean size is within the margin. Agreement between methods doesn't show that they're right.", "quantities": [{"quantity": "the mean energy of N(surface) + 3 HCl(g) → 3 Cl(surface) + NH₃(g), in eV", "methods_and_checks": ["r²SCAN+rVV10, on the lowest structures that a search on learned potentials and DFT's relaxations found. A mean or a change counts from the starting surface. RPBE and rev-vdW-DF2 are single points on the r²SCAN+rVV10 structures and lattice, and of those only rev-vdW-DF2 has dispersion. The cell keeps the untreated lattice, so a modified layer can be strained. Energies have no zero-point, thermal or spin–orbit terms, and none is a barrier. These values haven't been checked against measurements."], "members": [{"member": "1.2 per nm², or 1/8 for each (1×1) cell of the unreconstructed face", "note": "The added atoms lie on the surface, and break none of its back bonds. Its own record lists a doubt.", "r²SCAN+rVV10": -5.47, "RPBE": -4.4, "rev-vdW-DF2": -4.46}, {"member": "2.5 per nm², or 1/4 for each (1×1) cell of the unreconstructed face", "note": "The added atoms lie on the surface, and break none of its back bonds. Its own record lists a doubt.", "r²SCAN+rVV10": -4.93, "RPBE": -3.44, "rev-vdW-DF2": -4.18}, {"member": "4.9 per nm², or 1/2 for each (1×1) cell of the unreconstructed face", "note": "Back bonds broken in the cell, besides those of the atoms that were exchanged: 2. Added atoms that lie beneath a neighbour: 0. Atoms other than H, N, O, S and halogens that lie over 1.2 Å from the starting places that they best match: 2 Hf (up to 3.2 Å; 2 lifted by over 1.5 Å, and at most 2.4).", "r²SCAN+rVV10": -3.25, "RPBE": -1.64, "rev-vdW-DF2": -2.79}], "agreement": {"margin": 0.03, "all methods": {"on_each_member's_sign": {"agree": 3, "disagree": 0}, "on_each_pair's_order": {"agree": 3, "disagree": 0}}, "RPBE against r²SCAN+rVV10": {"on_each_member's_sign": {"agree": 3, "disagree": 0}, "on_each_pair's_order": {"agree": 3, "disagree": 0}, "mean_difference": 1.39, "mean_absolute_difference_as_percent_of_the_mean_size": 30.5, "mean_absolute_difference_in_changes_between_members_as_percent_of_their_mean_size": 24.3}, "rev-vdW-DF2 against r²SCAN+rVV10": {"on_each_member's_sign": {"agree": 3, "disagree": 0}, "on_each_pair's_order": {"agree": 3, "disagree": 0}, "mean_difference": 0.74, "mean_absolute_difference_as_percent_of_the_mean_size": 16.3, "mean_absolute_difference_in_changes_between_members_as_percent_of_their_mean_size": 24.8}}}, {"quantity": "the change of the work function, in eV", "methods_and_checks": [{"for": ["1.2 per nm², or 1/8 for each (1×1) cell of the unreconstructed face", "2.5 per nm², or 1/4 for each (1×1) cell of the unreconstructed face"], "about": "r²SCAN+rVV10, on the lowest structures that a search on learned potentials and DFT's relaxations found. A mean or a change counts from the starting surface. RPBE and rev-vdW-DF2 are single points on the r²SCAN+rVV10 structures and lattice, and of those only rev-vdW-DF2 has dispersion. The cell keeps the untreated lattice, so a modified layer can be strained. Energies have no zero-point, thermal or spin–orbit terms, and none is a barrier. These values haven't been checked against measurements."}, {"for": ["4.9 per nm², or 1/2 for each (1×1) cell of the unreconstructed face"], "about": "r²SCAN+rVV10, on the lowest structures that a search on learned potentials and DFT's relaxations found. A mean or a change counts from the starting surface. RPBE and rev-vdW-DF2 are single points on the r²SCAN+rVV10 structures and lattice, and of those only rev-vdW-DF2 has dispersion. The cell keeps the untreated lattice, so a modified layer can be strained. Energies have no zero-point, thermal or spin–orbit terms, and none is a barrier. These values haven't been checked against measurements. A rebuilt layer's shift of levels depends on the structure that its search ended in, which all the methods share. In 76 such layers a second search moved it by a mean 22% (0.24 eV) in r²SCAN+rVV10, and by up to 2 eV, with a change of sign. It moved 78 plain overlayers' shifts by a mean 4%, and seven of those by 0.05 to 0.5 eV."}], "members": [{"member": "1.2 per nm², or 1/8 for each (1×1) cell of the unreconstructed face", "note": "Its own record lists a doubt.", "r²SCAN+rVV10": 2.45, "RPBE": 2.54, "rev-vdW-DF2": 2.3}, {"member": "2.5 per nm², or 1/4 for each (1×1) cell of the unreconstructed face", "note": "Its own record lists a doubt.", "r²SCAN+rVV10": 2.69, "RPBE": 2.75, "rev-vdW-DF2": 2.45}, {"member": "4.9 per nm², or 1/2 for each (1×1) cell of the unreconstructed face", "r²SCAN+rVV10": 2.03, "RPBE": 2.12, "rev-vdW-DF2": 1.84}], "agreement": {"margin": 0.03, "all methods": {"on_each_member's_sign": {"agree": 3, "disagree": 0}, "on_each_pair's_order": {"agree": 3, "disagree": 0}}, "RPBE against r²SCAN+rVV10": {"on_each_member's_sign": {"agree": 3, "disagree": 0}, "on_each_pair's_order": {"agree": 3, "disagree": 0}, "mean_difference": 0.08, "mean_absolute_difference_as_percent_of_the_mean_size": 3.3, "mean_absolute_difference_in_changes_between_members_as_percent_of_their_mean_size": 4.5}, "rev-vdW-DF2 against r²SCAN+rVV10": {"on_each_member's_sign": {"agree": 3, "disagree": 0}, "on_each_pair's_order": {"agree": 3, "disagree": 0}, "mean_difference": -0.193, "mean_absolute_difference_as_percent_of_the_mean_size": 8.1, "mean_absolute_difference_in_changes_between_members_as_percent_of_their_mean_size": 13.6}}}, {"quantity": "the energy to take off HfCl(g), in eV", "methods_and_checks": ["r²SCAN+rVV10. Each value is one local removal from the lowest structure that a search found, with ligands from within 5 Å. What stays behind was only relaxed, so a value is an upper bound, and can jump by several eV between members with the atom that was within reach and how well its hole heals. All the methods share those structures, so their agreement doesn't make such a jump a trend in etching. None has been checked against a measurement. RPBE and rev-vdW-DF2 are single points on the r²SCAN+rVV10 structures and lattice, and of those only rev-vdW-DF2 has dispersion. The cell keeps the untreated lattice, so a modified layer can be strained. Energies have no zero-point, thermal or spin–orbit terms, and none is a barrier."], "members": [{"member": "1.2 per nm², or 1/8 for each (1×1) cell of the unreconstructed face", "note": "Bonds cut: 5 Hf–N. It had 1 of its 1 ligand already. Its own record lists a doubt.", "r²SCAN+rVV10": 8.37, "RPBE": 6.65, "rev-vdW-DF2": 8.13}, {"member": "2.5 per nm², or 1/4 for each (1×1) cell of the unreconstructed face", "note": "Bonds cut: 3 Hf–N and 2 Hf–Cl. It had 1 of its 1 ligand already. Its own record lists a doubt.", "r²SCAN+rVV10": 7.39, "RPBE": 5.29, "rev-vdW-DF2": 7.0}, {"member": "4.9 per nm², or 1/2 for each (1×1) cell of the unreconstructed face", "note": "Bonds cut: 1 Hf–N and 3 Hf–Cl. It had 1 of its 1 ligand already. Its own record lists a doubt.", "r²SCAN+rVV10": 6.08, "RPBE": 3.95, "rev-vdW-DF2": 5.89}], "agreement": {"margin": 0.03, "all methods": {"on_each_member's_sign": {"agree": 3, "disagree": 0}, "on_each_pair's_order": {"agree": 3, "disagree": 0}}, "RPBE against r²SCAN+rVV10": {"on_each_member's_sign": {"agree": 3, "disagree": 0}, "on_each_pair's_order": {"agree": 3, "disagree": 0}, "mean_difference": -1.98, "mean_absolute_difference_as_percent_of_the_mean_size": 27.2, "mean_absolute_difference_in_changes_between_members_as_percent_of_their_mean_size": 17.9}, "rev-vdW-DF2 against r²SCAN+rVV10": {"on_each_member's_sign": {"agree": 3, "disagree": 0}, "on_each_pair's_order": {"agree": 3, "disagree": 0}, "mean_difference": -0.273, "mean_absolute_difference_as_percent_of_the_mean_size": 3.8, "mean_absolute_difference_in_changes_between_members_as_percent_of_their_mean_size": 8.7}}}, {"quantity": "the energy to take off HfCl₄(g), in eV", "methods_and_checks": ["r²SCAN+rVV10. Each value is one local removal from the lowest structure that a search found, with ligands from within 5 Å. What stays behind was only relaxed, so a value is an upper bound, and can jump by several eV between members with the atom that was within reach and how well its hole heals. All the methods share those structures, so their agreement doesn't make such a jump a trend in etching. None has been checked against a measurement. RPBE and rev-vdW-DF2 are single points on the r²SCAN+rVV10 structures and lattice, and of those only rev-vdW-DF2 has dispersion. The cell keeps the untreated lattice, so a modified layer can be strained. Energies have no zero-point, thermal or spin–orbit terms, and none is a barrier."], "members": [{"member": "2.5 per nm², or 1/4 for each (1×1) cell of the unreconstructed face", "note": "Bonds cut: 3 Hf–N and 5 Hf–Cl. It had 2 of its 4 ligands, and took 2 from other atoms. Its own record lists a doubt.", "r²SCAN+rVV10": 5.65, "RPBE": 2.55, "rev-vdW-DF2": 4.93}, {"member": "4.9 per nm², or 1/2 for each (1×1) cell of the unreconstructed face", "note": "Bonds cut: 1 Hf–N and 3 Hf–Cl. It had 4 of its 4 ligands already. With the rest in its lowest known form it would be 1.26 eV in r²SCAN+rVV10, by a run with a doubt.", "r²SCAN+rVV10": 2.35, "RPBE": -0.73, "rev-vdW-DF2": 1.94}], "agreement": {"margin": 0.03, "all methods": {"on_each_member's_sign": {"agree": 1, "disagree": 1}, "on_each_pair's_order": {"agree": 1, "disagree": 0}}, "RPBE against r²SCAN+rVV10": {"on_each_member's_sign": {"agree": 1, "disagree": 1}, "on_each_pair's_order": {"agree": 1, "disagree": 0}, "mean_difference": -3.09, "mean_absolute_difference_as_percent_of_the_mean_size": 77.3, "mean_absolute_difference_in_changes_between_members_as_percent_of_their_mean_size": 0.6}, "rev-vdW-DF2 against r²SCAN+rVV10": {"on_each_member's_sign": {"agree": 2, "disagree": 0}, "on_each_pair's_order": {"agree": 1, "disagree": 0}, "mean_difference": -0.565, "mean_absolute_difference_as_percent_of_the_mean_size": 14.1, "mean_absolute_difference_in_changes_between_members_as_percent_of_their_mean_size": 9.4}}}]}